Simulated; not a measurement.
{"formula": "Pb4Zr3TiO12", "space_group": "P1", "property": "point defect", "of": {"defect": "Ti on Zr's site", "site": ["Zr", "1a", 0.1369, 0.6946, 0.3721]}, "method": {"name": "r²SCAN supercell at one k-point, searched from several starting structures in PBEsol, corrected for its size, and set against HSE06's band edges", "program": "VASP 6.6.1, with our DFT code for the band edges and the permittivity, and pydefect 0.10.1 for the correction", "known_error": "This sort of defect wasn't checked systematically, but donors' levels deeper than 0.1 eV were 0.4 eV from measured ones on average, and anion vacancies' 0.6 eV, and localised holes were up to 0.8 eV too deep; formation energies were 0.5 eV off for Schottky and Frenkel pairs, nearly all in halides, and a like calculation of neutral oxygen vacancies was 0.8 eV off."}, "notes": ["The remaining notes are on the crystal's structure and ground state.", "In a wide-gap oxide of Ti, V, Nb, Ta, Mo or W, the gap in r²SCAN is typically 0 to 15% below the measured edge of absorption, by our tests.", "With spin–orbit coupling a gap in r²SCAN is usually too narrow, so it needn't be nearer the real one than the gap without."], "caution": "Some of these results are doubtful; see the notes after them.", "values": {"host_band_gap_eV": 3.97, "stable_charges": null, "transition_levels": [{"charges": "+1/0", "above_valence_band_eV": null, "below_conduction_band_eV": null}, {"charges": "0/-1", "above_valence_band_eV": 3.48, "below_conduction_band_eV": 0.49}, {"charges": "-1/-2", "above_valence_band_eV": 3.6, "below_conduction_band_eV": 0.37}], "formation_energy_with_fermi_level_at_valence_band_top_eV": {"+1": null, "0": 0.02, "-1": 3.5, "-2": 7.1}, "formation_energy_with_fermi_level_in_mid_gap_eV": 0.02, "growth_for_these_energies": {"favours_the_defect": "most", "chemical_potentials_from_elements_at_0_K_eV": {"Ti": -8.03, "Zr": -9.03}, "in_equilibrium_with": ["the phases into which the crystal would decompose, in its place", "solid PbO from the Materials Project", "solid ZrO₂ from the Materials Project", "solid PbTiO₃ from the Materials Project"]}, "unpaired_electrons": {"+1": 1, "0": 0, "-1": 1, "-2": 2}, "capture_of_a_carrier": {"charge_before": -1, "captures": "hole", "zero_phonon_line_eV": 3.48, "relaxation_energy_eV": 0.49, "mean_phonon_energy_meV": 60, "huang_rhys_factor": null, "classical_barrier_to_nonradiative_capture_eV": 4.53, "emission_peak_if_radiative_eV": 2.99, "emission_width_at_300_K_eV": 0.45}}, "structure": {"cell": {"a": 5.81, "b": 5.876, "c": 10.075, "alpha": 73.4, "beta": 90.15, "gamma": 60.12}, "sites": [["Pb", "1a", 0, 0, 0], ["Pb", "1a", 0.2376, 0.5019, 0.7444], ["Pb", "1a", 0.4798, 0.0087, 0.476], ["Pb", "1a", 0.7277, 0.5178, 0.2364], ["Zr", "1a", 0.1369, 0.6946, 0.3721], ["Zr", "1a", 0.6442, 0.6903, 0.8777], ["Zr", "1a", 0.892, 0.1885, 0.6255], ["Ti", "1a", 0.3901, 0.1994, 0.1219], ["O", "1a", 0.0122, 0.8871, 0.5159], ["O", "1a", 0.0321, 0.3847, 0.0228], ["O", "1a", 0.0361, 0.3901, 0.4848], ["O", "1a", 0.2971, 0.8864, 0.7402], ["O", "1a", 0.3059, 0.9024, 0.2602], ["O", "1a", 0.3111, 0.3876, 0.2541], ["O", "1a", 0.5038, 0.9061, 0.0148], ["O", "1a", 0.5144, 0.39, 0.5116], ["O", "1a", 0.5263, 0.3901, -0.0004], ["O", "1a", 0.7748, 0.9036, 0.2382], ["O", "1a", 0.8227, 0.8853, 0.7706], ["O", "1a", 0.82, 0.3858, 0.7708]], "relaxed_in": "r²SCAN", "starting_structure": "a calculated one from the Materials Project"}, "ground_state": {"method": "r²SCAN", "program": "our DFT code", "energy_above_hull_meV_per_atom": 35, "magnetic_order": "none"}, "notes_on_the_results": {"notes": ["Charges from +2 to −2 were calculated, in a supercell of 60 atoms whose images lie 10.1 Å apart. There, at one mean-value k-point, away from Γ, VASP relaxed 19 defect structures with PBEsol, and then, with r²SCAN, the best at each charge that the defect held. A relaxation stops, often at its first step in the second functional, once it is predicted to gain under 4 meV more in the first or 8 meV in the second, and that gain is counted. One that runs out of steps may have up to 50 meV left. The size correction (after Kumagai and Oba) uses a static permittivity of 36 to 136 by axis. Of three sites it is on the one that is lowest at a charge of 0, by 0.04 and 0.13 eV in PBEsol. Its other charges were started only there, and on another site its levels may differ.", "Aligned by the mean electrostatic potential, HSE06's valence-band top lies 0.44 eV below r²SCAN's, and its conduction-band bottom 0.37 eV above r²SCAN's, whose gap is 3.17 eV with the supercell's settings. These values leave out spin–orbit coupling, which narrows the ground state's gap by 0.10 eV. Unless it is said below, a deep level stays put while those edges move, so its depth changes by that edge's shift.", "At a charge of 0, it has 6 O at 1.83 to 2.35 Å, where Zr had 6 O at 2.01 to 2.26 Å. At a charge of −1, with one unpaired electron and 78% of the atoms' spin on three Ti, it has 6 O at 1.86 to 2.15 Å, where Zr had 6 O at 2.01 to 2.26 Å. At a charge of −2, with two unpaired electrons and 78% of the atoms' spin on three Ti, it has 6 O at 1.94 to 2.13 Å, where Zr had 6 O at 2.01 to 2.26 Å. At a charge of +1 the defect has the localised hole. 27% of its orbital is on one Pb, with 41% in all on three O nearby. The Pb's 3 bonds to O, of 2.42 to 2.66 Å, shorten by between 0.07 and 0.14 Å.", "These energies put the crystal 35 meV per atom above its competing phases of other formulas, so it is taken as level with them, which narrows the chemical potentials' range or fixes them.", "At a charge of −1 the defect can capture a hole from the valence-band top, which frees 3.48 eV. The atoms then move, by 3.7 amu^½ Å in mass-weighted distance, and give 0.49 eV to phonons, so the emission peaks at 2.99 eV. Of that relaxation, 0.24 eV is the correction for the cell's size, mostly for the ions' polarisation beyond it. The motion and its forces are only those within the cell. By the forces that set off that motion, the phonons' mean energy is 60 meV, and so the Huang–Rhys factor is 8.2. That makes the band 0.40 eV wide at half its height in the cold, and 0.45 eV at 300 K. The two states' parabolas cross 4.5 eV up, which is the classical barrier to capture without light. Any error in HSE06's gap passes into these energies. Stiff modes rule the phonons' mean energy, and far softer ones the atoms' motion, so that Huang–Rhys factor can't be trusted. This isn't the light of a transition within Ti's own d or f shells, which wasn't calculated. The hole is taken from its band's edge, though by this method it first traps itself in this crystal, by perhaps 0.26 eV, which would lower the zero-phonon line by as much. In our tests in GaN, this method's emission peaks were 0.15 to 0.9 eV too low.", "At a charge of +2 at least one starting structure didn't settle, or rearranged the whole cell, and is left out. Where Ti has a partly filled d or f shell, its levels are less sure, since r²SCAN misplaces such a shell.", "These further numbers aren't settled. A state at a charge of +2 isn't counted, since this method can't put a further, loosely held hole on the same footing as the trapped first one. If it is counted, then by r²SCAN's own states, at +2, +1, 0, −1 and −2, without the trapped one, (+2/0) lies 0.45 eV above the valence-band top.", "The charge +1 may not be stable, since r²SCAN's own state with two holes binds each more deeply, so its energy and levels aren't settled.", "These numbers aren't settled, and are only for information. The charges that came out stable are +1, 0, −1 and −2. With the Fermi level at the valence-band top, the formation energy came out at −0.26 eV at a charge of +1. A localised carrier's energy is from an orbital of the distorted cell without it, and moves with its band edge from r²SCAN to HSE06. Counted from the valence-band top, the runs put the level (+1/0) at 0.28 eV.", "O₂ is taken as no richer than at 1000 K and 1 bar, and all else is at 0 K. With the Fermi level less than 0.47 eV below the conduction-band bottom its energy is below zero, so it would form until it had pushed the Fermi level back.", "By this method, the last electron at a charge of −1 and −2 is bound hardly more deeply, if at all, than one that traps itself in the perfect crystal, which gains 0.60 eV with its self-interaction avoided. So it may belong or pass to the host, and those charges may not be stable. The charge −1 is stable by only 0.06 eV, which is within this method's error, so it may not be stable at all. Each charge's spin was chosen at a k-point that splits degenerate levels, and in PBEsol unless another came close there, so a higher one may be the true one. An electron that might trap itself beside it wasn't sought. Only the nearest neighbours are listed, so longer bonds may be left out. In such a compound of Pb and Ti, HSE06's gap may be too wide as well as too narrow, and the levels' depths err with it. The edges' error also passes into the formation energies of charged states, and of those with a shallow or localised carrier.", "Another form of this crystal is 4 meV per atom lower, so this one may be unstable to a distortion that this supercell can't hold."]}, "run_times": {"this_property": ["Our DFT code, r²SCAN single point (20 atoms, 32 k-points): 38 s on 4 vCPUs (Intel Xeon).", "Our DFT code, HSE06 single point with band energies (20 atoms, 24 k-points, bands at 3 k-points): 2.1 min on 16 vCPUs (AMD EPYC).", "Our DFT code, r²SCAN single point with band energies (20 atoms, 75 k-points, bands at 4 k-points): 14 s on 16 vCPUs (AMD EPYC).", "Our DFT code, r²SCAN DFPT Γ-point phonons, permittivity and Born charges with their ground state (20 atoms, 32 k-points, further k-points of its own for the field's response): 1.8 min on 16 vCPUs (AMD EPYC).", "Our DFT code, r²SCAN DFPT Γ-point phonons with their ground state (20 atoms, 140 k-points): 4.0 min on 16 vCPUs (AMD EPYC).", "pydefect, finite-size charge corrections, 26 runs: 2 to 4 s each on 4 vCPUs (AMD EPYC), summing to 63 s.", "Its runs, timed or not, include those on the perfect crystal, and any on an element, but not those behind its hull of competing phases."]}}